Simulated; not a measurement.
{"formula": "ZnNpF6·3H2O", "space_group": "C2/c", "property": "Mössbauer parameters", "of": {"nucleus": "237Np"}, "method": {"name": "r²SCAN", "program": "dft", "known_error": "In our tests its isomer shifts missed 6 measured ones by 6 mm/s on average, of a range of 92."}, "notes": ["The parameters are for atoms at rest. They are calculated with harder PAW data than usual. Velocities are for the γ ray of 59.54 keV. They are calculated without the U, on the structure and in the magnetic order that r²SCAN+U gave. The coupling is eQVzz, for the ground level's tabulated quadrupole moment Q of +3886 mb (Stone, IAEA, INDC(NDS)-0833, 2021).", "The isomer shift is against NpAl₂, from the density at the nucleus by a straight line that is fitted to the measured shifts of 6 sites. So few sites, of which only one is in a metal, make the known error itself unsure. The one of Np(VI) was missed by 16 mm/s when it was left out of the fit. We haven't compared this nucleus's calculated couplings with measured ones.", "Spin–orbit coupling is left out, which can move the gradients at and beside Np. In our tests it moved some heavy elements' by next to nothing, and Bi's in Bi₂Se₃ by over half.", "The gradients are those of the magnetic state, whose order, uneven filling of the orbitals or slight distortion can give a site a gradient or an asymmetry that the structure's symmetry forbids.", "The remaining notes are on the crystal's structure and ground state.", "The ground state's moments on neptunium are the spins alone, without the orbital moments that spin–orbit coupling brings. The real moments on neptunium, and their order, may be quite different, or they may vanish.", "r²SCAN+U can choose the wrong magnetic order, or give one to a crystal that really has none."], "caution": "The crystal's structure or ground state is in some doubt; see the notes after the results.", "structure": {"cell": {"a": 12.112, "b": 6.928, "c": 7.898, "beta": 91.9}, "sites": [["Zn", "4c", 0.25, 0.25, 0], ["Np", "4e", 0, 0.0139, 0.25], ["O", "4e", 0, 0.3754, 0.25], ["O", "8f", 0.1801, 0.4826, 0.5717], ["H", "8f", 0.0571, 0.4541, 0.2002], ["H", "8f", 0.1458, 0.3821, 0.502], ["H", "8f", 0.2304, 0.4166, 0.6527], ["F", "8f", 0.0708, 0.1327, 0.5081], ["F", "8f", 0.1204, 0.2112, 0.8407], ["F", "8f", 0.1711, 0.1431, 0.2016]], "relaxed_in": "r²SCAN+U (U = 1 eV on Np)", "starting_structure": "a calculated one from the Open Quantum Materials Database"}, "values": {"sites": {"Np": {"isomer_shift_mm_per_s": -5, "quadrupole_coupling_mm_per_s": null}}}, "ground_state": {"method": "r²SCAN+U", "program": "dft", "energy_above_hull_meV_per_atom": 0, "magnetic_order": "antiferromagnetic"}, "notes_on_the_results": {"notes": ["At Np the calculation gives a quadrupole coupling eQVzz of −34.06 mm/s, from Vzz = −17.4 at 44° to its shortest bond (to F) and η = 0.60, with Vzz in 10²¹ V/m².", "No quadrupole coupling is given as a value, since the f shell may be partly filled, and this calculation can't be relied on for which of its orbitals are filled.", "No hyperfine field is given, since at Np it usually comes mostly from the 5f electrons' orbital moment, which needs spin–orbit coupling.", "The remaining notes are on the crystal's structure and ground state.", "The electrons with a U may settle in several states, and this is the lowest that a search found in this cell."]}, "run_times": {"this_property": ["r²SCAN single point, 2 runs (34 atoms, spin-polarised): 25 s (36 k-points) and 68 s (135 k-points) on 16 vCPUs (AMD EPYC).", "r²SCAN single point with electric field gradients (34 atoms, 135 k-points, spin-polarised, 800 eV cutoff): 3.7 min on 16 vCPUs (Intel Xeon).", "Together these used 84 vCPU-minutes."]}}